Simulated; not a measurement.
{"formula": "KMnO4", "space_group": "Pnma", "property": "spin–orbit splittings at the band edges", "method": {"name": "r²SCAN with spin–orbit coupling", "program": "dft", "known_error": "In our tests on 11 semiconductors with no atom heavier than tellurium, r²SCAN's split-off energies were typically 5% under the measured ones (in Carrier and Wei, arXiv:cond-mat/0403409), while its gaps are usually too narrow, and its spin splittings have had only one test against measurement (Sakano et al., arXiv:1205.3005)."}, "notes": ["The bands, and so the gap, were made self-consistent with spin–orbit coupling, with no atom moved.", "The crystal has an inversion, which with time reversal keeps every level twofold, so no band's spins are split.", "Coordinates of k are in the reciprocal axes of the conventional cell.", "The remaining notes are on the crystal's structure and ground state.", "The gap in r²SCAN is typically 20 to 30% too narrow, by our tests."], "caution": "The crystal's structure or ground state is in some doubt; see the notes after the results.", "values": {"r²SCAN_gap_without_the_coupling_eV": 2.26, "r²SCAN_gap_with_the_coupling_eV": 2.26, "valence_top_at": "near k = (0, 0, 0.33)", "conduction_bottom_at": "Γ", "valence_spin_splitting_meV": 0, "valence_spin_splitting_coefficient_α_eV_Å": 0, "conduction_spin_splitting_meV": 0, "conduction_spin_splitting_coefficient_α_eV_Å": 0}, "structure": {"cell": {"a": 9.037, "b": 5.649, "c": 7.361}, "sites": [["K", "4c", 0.1816, 0.25, 0.1572], ["Mn", "4c", 0.0628, 0.25, 0.6923], ["O", "4c", 0.1877, 0.25, 0.5397], ["O", "4c", 0.403, 0.25, 0.8981], ["O", "8d", 0.0811, 0.0194, 0.8163]], "relaxed_in": "r²SCAN", "starting_structure": "a calculated one from the Materials Project"}, "ground_state": {"method": "r²SCAN", "program": "dft", "energy_above_hull_meV_per_atom": 25, "magnetic_order": "none"}, "notes_on_the_results": {"notes": ["Without the coupling, neither edge is a threefold level that lies clear of the other bands, so no split-off energy is given.", "The remaining notes are on the crystal's structure and ground state.", "The crystal's relaxation moved far from the starting structure."]}, "run_times": {"this_property": ["r²SCAN+SOC single point with band energies (24 atoms, 24 k-points, with a search for the band edges over many further k-points): 21 s on 16 vCPUs (AMD EPYC)."]}}